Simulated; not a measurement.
{"formula": "BaLa2CrN4", "space_group": "Cmcm", "property": "magnetic ground state among collinear orders", "method": {"name": "r²SCAN", "program": "dft", "known_error": "On metals of V to Ni other than oxides and halides in our tests, it told rightly whether a magnet has a net moment or is an antiferromagnet in 82 of 96, made strong magnets' net moments 14% too large on average, and gave moments to 13 of 22 that have no magnetic order. Its competing phases and elements may have used any of our builds. Put on one zero, their energies agreed within 0.13 meV per atom in nine of ten, but about one magnetic run in fifty ended in another state."}, "notes": ["The moments are spins alone, and a site's is that within a sphere whose radius is about 0.4 of its atom's shortest bond.", "A label such as N2 counts that element's sites, in the structure's order.", "Plain r²SCAN's moments in the antiferromagnetic metals that we tested were about right where the measured ones are large, but 1 to 2 μB too high where those are about 2 μB or less. Plain r²SCAN also gives moments, small or large, to many metals that have no magnetic order."], "caution": "Some of these results are doubtful; see the notes after them.", "values": {"magnetic_order": "antiferromagnetic", "kind_of_order_is_decided_in_this_method": true, "net_moment_μB_per_formula_unit": 0.0, "site_moments_μB": {"Cr": [1.32, -1.32], "N2": [0.08, -0.08], "N3": [0.03, -0.03]}, "list_of_orders": [{"order": "the ground state's order (spins opposed in none of the Cr–Cr pairs at 3.61 Å, all at 6.58 Å and all at 6.69 Å)", "energy_meV_per_magnetic_atom": -2.3}, {"order": "spins opposed in none of the Cr–Cr pairs at 3.61 Å, all at 6.58 Å and none at 6.69 Å", "energy_meV_per_magnetic_atom": -2.1}, {"order": "spins opposed in none of the Cr–Cr pairs at 3.61 Å, all at 6.58 Å and half at 6.69 Å", "energy_meV_per_magnetic_atom": -1.3}, {"order": "spins opposed in none of the Cr–Cr pairs at 3.61 Å, none at 6.58 Å and half at 6.69 Å", "energy_meV_per_magnetic_atom": -0.8}, {"order": "parallel spins", "energy_meV_per_magnetic_atom": 0}, {"order": "spins opposed in all of the Cr–Cr pairs at 3.61 Å, half at 6.58 Å and half at 6.69 Å", "energy_meV_per_magnetic_atom": 69}]}, "structure": {"cell": {"a": 3.608, "b": 12.629, "c": 12.374}, "sites": [["Ba", "4c", 0, 0.093, 0.25], ["La", "8f", 0, 0.3687, 0.0414], ["Cr", "4c", 0, 0.8216, 0.25], ["N", "4a", 0, 0, 0], ["N", "4c", 0, 0.3916, 0.25], ["N", "8f", 0, 0.2585, 0.6311]], "relaxed_in": "r²SCAN", "starting_structure": "a calculated one from the Alexandria database"}, "ground_state": {"method": "r²SCAN", "program": "dft", "energy_above_hull_meV_per_atom": 90}, "notes_on_the_results": {"notes": ["By their coarse meshes of k-points, the list's energies can be several meV off.", "Spins are parallel out to 3.61 Å, and opposed in all of the Cr–Cr pairs at 6.57 Å and in all at 6.69 Å. The spins form (010) layers 1.8 to 4.5 Å apart, two up and two down.", "This is the lowest state found from 14 collinear starts. The list's distances and energies, per Cr, are from rougher runs with fewer k-points, on the structure relaxed from parallel spins. With the two compared states relaxed and with the full k-points, this state lies 4.7 meV per Cr below parallel spins. The list leaves out further states, from +1.8 up.", "The ground state's bands, in r²SCAN, touch or overlap only slightly, and that functional can close a real gap."]}}